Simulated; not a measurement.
{"film": "hydrogenated amorphous silicon carbide (SiC:H) with 42% H", "guest": "Ni", "method": "Plane-wave PAW DFT in our DFT code, at Γ, in fixed periodic cells with one added atom of the guest. Many starts were proposed by a learned potential, and r²SCAN found every structure here, with a cutoff of 330 eV, coarse grids and a held total spin. Energies are single points at those structures, with a free spin and the program's search for lower electronic states, in r²SCAN, r²SCAN+rVV10 and PBEsol at 570 eV, and in HSE06 and DD-PBE0 at 510 eV. (The cutoffs are smooth, and the program's warnings quote their upper ends, 10% higher.) Another method may prefer another site, spin or path than r²SCAN's. DD-PBE0 is PBE0 with 1/ε∞ of exact exchange, here 0.24. A full shell with a wide gap was tested for a magnetic state only in r²SCAN. There is no spin–orbit coupling, and no thermal or zero-point term. A cell's highest filled and lowest empty Kohn–Sham levels are given where they lie at the guest, shifted for its images, which can put them outside the gap.", "cells": "The film is modelled by 5 periodic cells, with no surface, which were chosen from 12 for a low energy and a wide gap. Each was built from chosen groups, with no dangling bond, by Wooten, Winer and Weaire's bond switching on our own rough springs, at a chosen 1.95 g/cm³, so its chemistry is assumed, and a deposited film has more defects. The learned potential PET-MAD-S 1.6 then relaxed each, with or without a brief anneal, and kept whichever of 70 or more local disturbances lowered it, and r²SCAN+rVV10 relaxed it to zero stress. This record uses 3 of them.", "check_against_measurements": "We found no measured energy of solution or charge level to check these against. Ten ions' bonds in silica, two silicate glasses and As₂Se₃ were a mean of 3.7% from those in X-ray absorption, and mostly too long, which missed our mark of 3%. The measured ions have compensating charges nearby, which these lack, and six are in a glass of another composition.", "known_errors": "Cells scatter by a median 0.14 eV, and in 10 trials another seed's first search moved the stablest energy by a mean of 0.15 eV (each about 6% of a typical one), and at worst by 0.65 eV. In cells four times as large, 9 energies at charge +1 moved by a mean of 0.02 eV (about 1%), 16 at +2 by 0.10 eV (2%), and 10 at higher charges by 0.25 eV (5%), and at worst by 0.53 eV. About a tenth of charged sites have a potential that is centred away from the guest, and can be further off. VASP's r²SCAN, at the same structures, differed from 21 energies of solution by a mean of 0.04 eV (1.5%). A search twice as hard found a site over 0.1 eV lower for 16 of 81 charges, and ended that much higher for 3. Real films have rarer and deeper sites, and other defects, than a few small cells do, and their density may differ.", "film_alone": {"atoms_in_a_cell": {"Si": 40, "C": 44, "H": 60}, "density_g_per_cm3": 1.98, "r²SCAN_permittivity_at_Γ_as_a_median_of_three_cells": {"static": 5.76, "optical": 4.25}, "gap_at_Γ_eV": {"r²SCAN": 3.09, "r²SCAN+rVV10": 3.06, "PBEsol": 2.67, "HSE06": 3.7, "DD-PBE0": 4.37}}, "definitions": "An energy of solution is that of moving one atom from its own crystal (ferromagnetic fcc Ni, relaxed in each semilocal method on a dense mesh), or from the vacuum, to the lowest site found in a cell. Any electrons go to or from the middle of that method's gap. A real contact sets another Fermi level, and each eV higher adds the charge × 1 eV, so a negative energy needn't mean that the metal dissolves. A charge is the whole cell's, and needn't be the guest's oxidation state. Its images are corrected by Kumagai and Oba's scheme. Charges from −1 to +3 were tried. A learned potential relaxed over 100 starts in a cell, in its voids and its bonds, and at each charge r²SCAN relaxed the lowest few and some others. In cell 3 r²SCAN also started from low sites found there for Fe. The guest replaces no atom, so a slow reaction with the film could end lower. A charge has values only if r²SCAN leaves no loose electron, hole or spin in the film in at least half of the cells, though the film's own bonds may take up or give a pair of electrons. A level under 0 or over the gap lies in a band. Two of the film's atoms count as bonded up to 0.33 Å over their covalent radii's sum, unless both are Si, Ge, B or P and they share two or more N, O or C neighbours. A bond is listed as broken or made only if their distance also changes by over 0.5 Å, and a metal's contacts with metals, Si or Ge aren't listed.", "stablest_charge_at_mid-gap": {"r²SCAN": "0", "r²SCAN+rVV10": "0", "PBEsol": "0", "HSE06": "0", "DD-PBE0": "0"}, "its_mean_energy_of_solution_eV": {"from_its_crystal": {"r²SCAN": 0.88, "r²SCAN+rVV10": 0.87, "PBEsol": 0.72}, "from_the_free_atom": {"r²SCAN": -3.71, "r²SCAN+rVV10": -3.98, "PBEsol": -4.74, "HSE06": -2.57, "DD-PBE0": -2.63}}, "references'_moments_μB": {"the_free_atom": 2.0, "an_atom_of_its_crystal": {"r²SCAN": 0.7, "r²SCAN+rVV10": 0.7, "PBEsol": 0.6}}, "mean_charge_levels_over_the_valence_edge_eV": {"r²SCAN": {"+2/0": 0.03, "0/−1": 2.12}, "r²SCAN+rVV10": {"+2/0": 0.04, "0/−1": 2.11}, "PBEsol": {"+2/0": -0.04, "0/−1": 2.06}, "HSE06": {"+2/+1": 0.22, "+1/0": 0.59, "0/−1": 2.64}, "DD-PBE0": {"+2/+1": 0.55, "+1/0": 0.91, "0/−1": 2.97}}, "methods_agree_on": {"the_stablest_charge": true, "the_sign_from_its_crystal": true, "the_sign_from_the_free_atom": true}, "by_charge": {"−1": {"mean_from_its_crystal_eV": {"r²SCAN": 1.46, "r²SCAN+rVV10": 1.45, "PBEsol": 1.44}, "mean_from_the_free_atom_eV": {"r²SCAN": -3.13, "r²SCAN+rVV10": -3.4, "PBEsol": -4.02, "HSE06": -1.79, "DD-PBE0": -1.84}, "r²SCAN_lowest_sites": {"cell 1": {"from_its_crystal_eV": 1.81, "charge_correction_in_that_eV": 0.3, "film's_bonds_changed": {"broken": {"Si–H": 1}}, "neighbours_Å": "H 1.53, H 1.60, Si 2.18, Si 2.26", "cell's_moment_μB": 1.0, "guest's_Hirshfeld_moment_μB": 0.27, "highest_filled_level": {"over_the_film's_valence_edge_eV": 2.55, "share_on_the_guest": 0.17}, "lowest_empty_level": {"over_the_film's_valence_edge_eV": 3.26, "share_on_the_guest": 0.2}}, "cell 2": {"from_its_crystal_eV": 0.94, "charge_correction_in_that_eV": 0.28, "film's_bonds_changed": {"broken": {"Si–Si": 1, "Si–C": 1}}, "neighbours_Å": "C 1.89, Si 2.17, Si 2.20, Si 2.21", "cell's_moment_μB": 1.0, "guest's_Hirshfeld_moment_μB": 0.39, "highest_filled_level": {"over_the_film's_valence_edge_eV": 1.79, "share_on_the_guest": 0.26}, "lowest_empty_level": {"over_the_film's_valence_edge_eV": 2.56, "share_on_the_guest": 0.33}, "atoms_within_3.6_Å_of_the_guest_xyz": "C -0.74 0.89 -1.49; Si 0.09 1.71 1.34; Si 0.90 -1.45 1.39; Si -1.63 -1.27 0.78; H 0.02 1.58 -1.86; H 0.60 -2.32 -0.84; Si -2.07 1.70 -0.49; H 2.46 0.78 -1.25; H 1.96 -2.22 0.65; C -0.61 -2.55 1.67; Si -1.54 -0.03 -2.78; C -1.10 3.01 0.49; H 2.31 2.36 -0.64; H 3.26 0.48 1.08; C 0.25 -3.32 -1.09; C 1.82 -0.88 2.88; H 0.65 3.10 -1.54; C -1.08 1.65 2.93"}, "cell 3": {"from_its_crystal_eV": 1.63, "charge_correction_in_that_eV": 0.3, "film's_bonds_changed": {"broken": {"Si–C": 2}}, "neighbours_Å": "C 1.93, C 1.97, Si 2.12, C 2.53", "cell's_moment_μB": 1.0, "guest's_Hirshfeld_moment_μB": 0.23, "highest_filled_level": {"over_the_film's_valence_edge_eV": 1.96, "share_on_the_guest": 0.18}, "lowest_empty_level": {"over_the_film's_valence_edge_eV": 3.03, "share_on_the_guest": 0.26}, "atoms_within_3.6_Å_of_the_guest_xyz": "C 0.90 1.34 1.05; C -0.82 -1.76 -0.34; Si 1.68 -0.12 -1.29; Si -0.61 1.21 2.12; C -2.09 0.28 1.40; Si 1.64 -0.16 2.00; Si -1.97 -1.60 1.05; H -1.43 0.98 -2.14; Si -1.50 -1.39 -1.97; C -2.24 0.34 -1.77; Si 0.57 -2.82 0.05; Si -2.71 1.21 -0.15; C 1.74 -2.04 1.40; H 0.07 2.68 -1.64; C 3.34 -0.15 -0.48; C 0.33 0.05 3.37; Si 1.36 3.11 0.83; C 1.88 1.03 -2.77; H -1.23 3.26 -0.39; H 1.43 -3.08 -1.15; C -0.21 -1.35 -3.32"}}}, "0": {"mean_from_its_crystal_eV": {"r²SCAN": 0.88, "r²SCAN+rVV10": 0.87, "PBEsol": 0.72}, "mean_from_the_free_atom_eV": {"r²SCAN": -3.71, "r²SCAN+rVV10": -3.98, "PBEsol": -4.74, "HSE06": -2.57, "DD-PBE0": -2.63}, "r²SCAN_lowest_sites": {"cell 1": {"from_its_crystal_eV": 0.93, "film's_bonds_changed": {"broken": {"Si–H": 1}}, "neighbours_Å": "H 1.50, H 1.66, Si 2.09, Si 2.16, Si 2.23", "cell's_moment_μB": 0, "highest_filled_level": {"over_the_film's_valence_edge_eV": 0.34, "share_on_the_guest": 0.48}, "lowest_empty_level": {"over_the_film's_valence_edge_eV": 2.54, "share_on_the_guest": 0.14}, "atoms_within_3.6_Å_of_the_guest_xyz": "H 0.33 0.52 1.37; H 0.87 -1.39 -0.24; Si 0.48 -1.01 -1.77; Si 0.09 2.15 0.22; Si -1.31 1.02 -1.49; H -0.65 -2.22 0.63; H 2.32 -0.33 1.01; H -2.31 0.94 0.78; C -2.62 0.61 -0.22; C 1.76 2.63 -0.58; C -0.73 2.82 -1.45; C 3.13 0.39 1.08; C -0.92 -3.28 0.72; H -1.67 2.36 1.98; C -0.72 2.90 1.85; Si 3.19 1.46 -0.42; Si -3.37 -1.10 -0.08"}, "cell 2": {"film's_bonds_changed": {"broken": {"Si–C": 1}}, "neighbours_Å": "C 1.90, C 1.94, Si 2.18, Si 2.25, Si 2.34", "cell's_moment_μB": 0, "lowest_empty_level": {"over_the_film's_valence_edge_eV": 2.21, "share_on_the_guest": 0.21}, "atoms_within_3.6_Å_of_the_guest_xyz": "C -1.22 1.16 -0.88; C 1.62 -1.00 -0.37; Si 0.08 -1.05 1.91; Si -0.39 1.67 1.45; Si 0.49 1.61 -1.63; H -2.03 -0.97 0.71; H 1.87 -1.93 0.14; Si 0.99 -1.33 -2.13; Si -1.89 -0.15 -2.08; C -1.74 -1.67 1.51; C 0.50 0.62 2.76; C -0.80 -1.71 -2.38; C 1.18 0.39 -2.90; H -1.81 1.86 1.82; Si 3.22 0.05 -0.24; Si 1.77 2.70 -0.13; C 2.97 1.62 0.77; C 0.57 3.30 1.29"}, "cell 3": {"from_its_crystal_eV": 0.87, "film's_bonds_changed": {"broken": {"Si–C": 1}}, "neighbours_Å": "C 1.92, C 2.00, Si 2.10, C 2.20, Si 2.31", "cell's_moment_μB": 0, "highest_filled_level": {"over_the_film's_valence_edge_eV": 0.13, "share_on_the_guest": 0.51}, "lowest_empty_level": {"over_the_film's_valence_edge_eV": 2.53, "share_on_the_guest": 0.24}}}}, "+1": {"mean_from_its_crystal_eV": {"r²SCAN": 2.44, "r²SCAN+rVV10": 2.41, "PBEsol": 2.28}, "mean_from_the_free_atom_eV": {"r²SCAN": -2.15, "r²SCAN+rVV10": -2.43, "PBEsol": -3.18, "HSE06": -1.32, "DD-PBE0": -1.36}, "r²SCAN_lowest_sites": {"cell 1": {"from_its_crystal_eV": 2.13, "charge_correction_in_that_eV": 0.26, "film's_bonds_changed": "none", "neighbours_Å": "H 1.55, H 1.63, C 2.19, Si 2.21", "cell's_moment_μB": 1.0, "guest's_Hirshfeld_moment_μB": 0.51, "lowest_empty_level": {"over_the_film's_valence_edge_eV": 0.36, "share_on_the_guest": 0.41}, "atoms_within_3.6_Å_of_the_guest_xyz": "H 0.68 0.79 1.15; H 1.18 -1.09 -0.23; Si 0.81 -0.87 -1.79; C -2.09 0.63 -0.20; Si -0.94 1.18 -1.61; H -0.22 -2.14 0.62; Si 0.50 2.24 0.24; H -1.96 1.12 0.77; H 2.74 -0.33 0.96; Si -2.95 -1.06 -0.07; C -0.31 2.90 -1.44; C -0.50 -3.20 0.71; H -1.25 2.46 2.01; C 2.16 2.68 -0.57; C -0.31 2.99 1.86; C -1.39 0.48 -3.25"}, "cell 2": {"charge_correction_in_that_eV": 0.26, "film's_bonds_changed": {"broken": {"Si–C": 1}, "made": {"Si–H": 1}}, "neighbours_Å": "H 1.53, H 1.79, H 1.85, C 2.01", "cell's_moment_μB": 1.0, "guest's_Hirshfeld_moment_μB": 0.69, "lowest_empty_level": {"over_the_film's_valence_edge_eV": 0.55, "share_on_the_guest": 0.56}, "atoms_within_3.6_Å_of_the_guest_xyz": "H 0.13 1.10 1.05; H -1.32 1.01 -0.68; H -0.91 -0.96 1.29; C 0.83 0.09 -1.82; Si 1.80 0.83 0.92; H 0.56 -2.11 -0.65; Si -0.40 1.50 -1.87; C 0.78 -2.68 0.26; Si -0.75 -2.55 1.36; H -0.42 -0.22 3.07; H 1.42 1.35 2.54; H -1.42 -2.41 -1.67; Si 0.25 -1.21 -3.03; C 2.85 -0.52 1.68; H -3.12 1.02 0.96; Si 2.64 -2.14 0.61; H -0.44 3.15 1.40; Si 2.55 0.50 -2.41"}, "cell 3": {"charge_correction_in_that_eV": 0.27, "film's_bonds_changed": {"broken": {"Si–C": 1, "Si–H": 1}, "made": {"C–H": 1}}, "neighbours_Å": "H 1.76, H 1.83, Si 2.18, C 2.23, Si 2.30", "cell's_moment_μB": 1.0, "guest's_Hirshfeld_moment_μB": 0.65, "highest_filled_level": {"over_the_film's_valence_edge_eV": -0.51, "share_on_the_guest": 0.24}, "lowest_empty_level": {"over_the_film's_valence_edge_eV": 0.72, "share_on_the_guest": 0.49}, "atoms_within_3.6_Å_of_the_guest_xyz": "H 1.68 0.32 0.42; H 0.27 -1.62 -0.81; Si -1.52 1.57 0.07; C -0.18 -1.26 -1.79; C -0.80 1.10 1.77; H -0.94 0.04 2.06; Si -1.74 -0.17 -1.50; H 0.21 1.42 2.02; H 1.11 1.41 -1.75; H 2.37 -0.94 -0.87; H -1.80 -2.09 0.77; H -0.58 -2.23 -2.12; Si 2.78 1.44 0.65; Si 1.28 -0.88 -2.99; H -0.25 -2.55 2.24; C -1.08 3.22 -0.67; C 1.44 2.39 -2.14; C 2.83 -1.04 -1.86"}}}, "+2": {"mean_from_its_crystal_eV": {"r²SCAN": 3.9, "r²SCAN+rVV10": 3.85, "PBEsol": 3.47}, "mean_from_the_free_atom_eV": {"r²SCAN": -0.69, "r²SCAN+rVV10": -0.99, "PBEsol": -1.99, "HSE06": 0.32, "DD-PBE0": 0.27}, "r²SCAN_lowest_sites": {"cell 1": {"from_its_crystal_eV": 3.53, "charge_correction_in_that_eV": 1.03, "film's_bonds_changed": {"broken": {"Si–Si": 1}}, "cell's_moment_μB": 0, "lowest_empty_level": {"over_the_film's_valence_edge_eV": 0.17, "share_on_the_guest": 0.29}, "atoms_within_3.6_Å_of_the_guest_xyz": "H -0.24 -0.67 -1.41; C 1.56 -0.87 0.83; C -0.66 0.53 1.82; Si -2.05 0.22 0.49; H 1.16 0.37 -1.85; Si 1.20 1.17 1.49; Si -0.18 2.13 -0.79; H -0.56 -0.36 2.44; Si -1.03 -2.01 -1.25; C 0.86 1.38 -2.15; C -2.39 -1.57 0.05; C 0.90 2.75 0.57; Si 1.00 -2.74 0.73; Si 3.22 -0.72 -0.08; C 0.41 -3.15 -0.97; Si -2.08 -2.35 1.77"}, "cell 2": {"from_its_crystal_eV": 4.26, "charge_correction_in_that_eV": 1.03, "film's_bonds_changed": {"broken": {"Si–C": 1}, "made": {"Si–H": 1}}, "neighbours_Å": "H 1.52, H 1.67, H 2.01, C 2.01", "cell's_moment_μB": 0, "lowest_empty_level": {"over_the_film's_valence_edge_eV": -0.38, "share_on_the_guest": 0.35}, "atoms_within_3.6_Å_of_the_guest_xyz": "H -0.03 1.40 0.61; H -0.97 -0.47 1.28; H 0.42 -1.74 -0.91; C 0.59 0.56 -1.84; C 0.59 -2.13 0.12; Si 1.62 1.33 0.87; H -1.59 1.68 -0.76; Si -0.93 -2.10 1.26; Si -0.67 2.01 -1.90; Si 2.47 -1.63 0.51; H -1.67 -1.94 -1.75; C 2.65 -0.03 1.62; H -0.69 0.29 3.07; H 1.09 1.80 2.38; Si 0.02 -0.74 -3.10; H 0.13 -1.26 3.09; Si 2.31 0.97 -2.47; C -1.63 -1.56 -2.78; H -3.18 -1.62 0.29; C 0.07 -0.29 3.58"}, "cell 3": {"from_its_crystal_eV": 3.93, "charge_correction_in_that_eV": 0.85, "film's_bonds_changed": {"broken": {"Si–H": 1, "Si–Si": 1, "C–H": 1}, "made": {"Si–H": 1, "Si–C": 1, "H–H": 1}}, "neighbours_Å": "H 1.57, H 1.61, Si 2.14, C 2.23, Si 2.31", "guest's_Bader_charge_e": -0.05, "cell's_moment_μB": 0, "highest_filled_level": {"over_the_film's_valence_edge_eV": -1.07, "share_on_the_guest": 0.75}, "atoms_within_3.6_Å_of_the_guest_xyz": "H 0.22 -1.55 0.10; H -0.24 -1.47 -0.61; Si 1.00 0.24 1.87; C -1.35 0.73 -1.62; Si 0.26 2.20 0.65; H -1.53 -0.32 -1.85; H -2.61 -0.88 0.45; Si 0.08 1.71 -2.27; H 1.99 1.99 -0.82; Si -2.57 1.41 -0.29; C 1.08 2.57 -1.01; C -1.67 2.24 1.14; H 0.71 -1.16 2.84; H -1.38 -1.69 2.44; H 2.23 -2.47 -0.11; C -3.39 -0.15 0.19; C -0.08 1.18 3.21; H 0.95 -0.29 -3.30; H 0.57 -3.41 0.97; H 3.35 -0.07 1.30"}}}}, "charges_with_no_value": {"+3": "In r²SCAN a hole lies in the film, or in a new bond between its anions, in most or all of the cells."}, "doubts": ["Some of these results are doubtful; see the notes after them."], "notes_on_the_results": {"doubts": ["At charge +1 in cell 3, the film ends 0.63 eV lower in r²SCAN once the guest is taken out again, and that gain isn't counted."]}, "run_times": ["the guest's starting places, by geometry alone, 3 runs: 27 s each on 4 vCPUs (Intel Xeon).", "relaxations with a learned potential, and not DFT, 30 runs (145 atoms): 4 to 29 s each on one shared H100.", "relaxations at each charge, in r²SCAN at the searches' cutoff, in our DFT code, 3 runs (145 atoms): 158 to 205 s each on one H100.", "single points in r²SCAN, then r²SCAN+rVV10, then PBEsol, with the search for lower states, in our DFT code, 15 runs (144 to 145 atoms): 31 to 254 s each on 8 vCPUs (AMD EPYC, AMD EPYC 9755).", "single points in HSE06, then DD-PBE0, with the search for lower states, in our DFT code, 3 runs (144 atoms): 13 to 19 s each on one H200.", "relaxations of the film with the guest taken out, in r²SCAN at the searches' cutoff, in our DFT code, 3 runs (144 atoms): 175 to 255 s each on 4 vCPUs (AMD EPYC 9755).", "single points in HSE06, then DD-PBE0, with the search for lower states, in our DFT code, 12 runs (145 atoms): 22 to 42 s each on one H100.", "relaxations at each charge, in r²SCAN at the searches' cutoff, in our DFT code, 4 runs (145 atoms): 122 to 219 s each on 4 vCPUs (AMD EPYC 9755).", "single points in r²SCAN, with the search for lower states, in our DFT code (144 atoms): 67 s on 8 vCPUs (AMD EPYC 9755).", "the free atom in r²SCAN, in our DFT code (1 atoms): 366 s on 8 vCPUs (AMD EPYC).", "the free atom in r²SCAN+rVV10, in our DFT code (1 atoms): 402 s on 8 vCPUs (AMD EPYC).", "the free atom in PBEsol, in our DFT code (1 atoms): 344 s on 8 vCPUs (AMD EPYC).", "the free atom in HSE06, in our DFT code (1 atoms): 171 s on 8 vCPUs (AMD EPYC).", "the free atom in DD-PBE0, in our DFT code (1 atoms): 224 s on 8 vCPUs (AMD EPYC).", "the guest's own crystal, relaxed in r²SCAN, in our DFT code (1 atoms): 9 s on 8 vCPUs (AMD EPYC).", "the guest's own crystal, relaxed in r²SCAN+rVV10, in our DFT code (1 atoms): 8 s on 8 vCPUs (AMD EPYC).", "the guest's own crystal, relaxed in PBEsol, in our DFT code (1 atoms): 8 s on 8 vCPUs (AMD EPYC)."]}